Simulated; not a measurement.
{"property": "core-level binding energies and their shifts (XPS)", "surface": "bare In₀.₅Ga₀.₅As(110)", "species": "O (oxygen atom), adsorbed whole. It is bonded to 1 As and 1 Ga of the surface. Within the slab 1 As–Ga bond opened.", "structure_from": "r²SCAN+rVV10 in our DFT code relaxed it, after a search with a learned potential. It's the lowest structure found in which the adsorbate stays whole, and its reactions, which may lead lower, weren't searched for. In that functional it lies at -4.53 eV from the clean slab and the free adsorbate.", "series": ["Core levels after adsorption of single atoms on bare In₀.₅Ga₀.₅As(110), changing the element", "Core levels after adsorption of OHx on bare In₀.₅Ga₀.₅As(110), changing the number of H", "Core levels after adsorption of O on the bare (110) faces of zinc-blende semiconductors, changing the compound"], "slab": "The slab was cut from the bulk crystal, with 5 atomic layers and a bare, relaxed back. The lowest 2 are held. Here its cell has 30 As, 15 In, 15 Ga and O in all, on 1.46 nm², which makes 0.69 of the added species per nm². The alloy is modelled as ordered, with alternate cube planes of In and Ga, so that the two alternate along the face's chains.", "definition": "A binding energy is the energy that takes one electron out of that atom's core shell, with the other electrons relaxed and the nuclei held, as in the main line of an X-ray photoelectron spectrum (XPS). It counts from the clean face's vacuum level, with the substrate's own lines held where they are on the clean face, as spectra are aligned in practice. A measured spectrum counts from the sample's Fermi level, and so lies several eV lower, so it's the distances between the lines here, the substrate's included, that compare with one. A shift is this line less the other, so that a positive one is a higher binding energy. Its initial-state part is the change in the depth of the shell's Kohn–Sham level without a hole, and its final-state part is the rest, which is negative where the hole is better screened. Satellites, multiplets and vibrations are left out.", "method": "Plane-wave PAW DFT in VASP 6.6.1, in r²SCAN, HSE06 and PBEsol, all on that one structure, with a cutoff of 450 eV, real-space projectors, Gaussian smearing of 0.05 eV, a shifted 2×2 mesh, and the Coulomb kernel cut off across the vacuum. The PAW files are As_GW, In_d, Ga_d and O. Each energy is the difference of two self-consistent total energies, with and without the hole (ΔSCF). The hole is spherical and has no spin, and the rest of the core is frozen. The runs have no spin. The electron leaves the slab. Our own classical correction turns the thin slab, with a hole in every cell, into a thick solid with one hole. It treats the hole as a charge in a layered dielectric (after Komsa and Pasquarello, Phys. Rev. Lett. 110, 095505, 2013), whose permittivity is the slab's own answer to a field in r²SCAN. With a hole the bands' fillings are held, with few or no empty bands, so VASP's warnings of too few bands and of their order are expected. The energy is minimised until a step gains under 3 meV, or for at most 16 steps (twice, if those still gain over 30), in PBEsol from the ground state's orbitals, and then in each other functional from the last one's. That aims at the state which grows out of the ground state, though where the hole pulls an empty level down, electrons can drift into it. HSE06 took one point of that mesh, plus r²SCAN's change from there to the whole mesh. Charges are Bader's, from critic2, and count the hole's own. They're only a rough guide to a shift, since a hole makes its atom's basin swell, and the border between two atoms of one element moves easily. So a species' gain of Bader electrons overstates what the hole draws from the slab, most of all where its atom is bonded to the surface. A bond here is a distance within about 0.4 Å of the sum of two covalent radii.", "scale": "The calculation gives only differences, so each functional is made to match one measured line of each element, which no shift depends on: O 1s at 539.9 eV in H2O gas (as given by Ozaki et al., 2016); Ga 2p3/2 at 1116.4 eV from the Fermi level in gallium (as given by the X-Ray Data Booklet), with HSE06 made to match r²SCAN on GaMe3 gas instead; As 3d5/2 at 41.7 eV from the Fermi level in arsenic (as given by the X-Ray Data Booklet), with HSE06 made to match r²SCAN on AsH3 gas instead; In 3d5/2 at 443.9 eV from the Fermi level in indium (as given by the X-Ray Data Booklet), with HSE06 made to match r²SCAN on InMe3 gas instead. ", "known_errors": "Our lab check was on bare and ended faces of Si, Ge, diamond and SiC, small organic molecules on Si and Ge, and bare III–V faces. r²SCAN missed 31 measured shifts between two lines of one element in one sample by 0.12 eV on average, or 25% of their mean size (HSE06 by 0.12 eV and PBEsol by 0.14 eV), and by 0.6 at most, and had the right sign in 24 of the 25 of 0.2 eV or more. It missed 6 distances between lines of unlike elements by 0.17 eV on average, or 0.06% (HSE06 by 0.16 eV and PBEsol by 0.24 eV), and by 0.3 at most. In a change of those from one species or surface to another it missed by 0.23 eV, or 25% of the changes' mean size. That met our own marks. It had no case like this one, with such a species on this sort of substrate, so these values' errors may be larger. The scale of Ga, As and In is set in a metallic crystal, and carries over to other materials less well. On such scales r²SCAN's binding energies of gases were off from measurements by -0.1 to +0.1 eV for Sn, -1.2 to -0.3 eV for Ti, -1.1 to -0.3 eV for Cr, +0.3 to +0.4 eV for Fe and +0.2 to +0.9 eV for Co (at most 0.3%), and no other element was tested. A distance between such a line and another element's has that error too, and shifts between like compounds should be surer. On the molecules by which we chose the PAW files, r²SCAN's shifts differed on average from those of all-electron PySCF, whose whole core relaxes, by 0.03 eV for O (2%; 8 molecules; 0.05 eV in the final-state part alone), 0.04 eV for Ga (2%; 4 molecules; 0.29 eV in the final-state part alone), 0.07 eV for As (3%; 3 molecules; 0.03 eV in the final-state part alone) and 0.04 eV for In (2%; 3 molecules; 0.08 eV in the final-state part alone). In tests on a few insulators and semiconductors, a line moved by 0.03 eV on average and 0.16 at most with the holes twice as far apart, at the same coverage (21 holes, in PBEsol); by 0.03 eV on average and 0.10 at most with a thicker slab (9 holes, in PBEsol); by 0.01 eV on average and 0.08 at most with a finer k-mesh (15 holes, in PBEsol); by 0.03 eV on average and 0.13 at most with a cutoff of 600 eV and exact projectors (9 holes, in r²SCAN). Between our thin slabs of one compound, the distance of the substrate's own lines from each other varies by up to about 0.4 eV (0.7 in SrTiO₃). No shift of a surface species from a free molecule was checked against measurements, and such a one also has the error of the face's vacuum level. The lines are for this coverage, and include the field of the species in the other cells. In three PBEsol tests outside metals, a quarter of the coverage moved a line by 0.14 to 0.37 eV, or 14 to 27% of the species' change to the vacuum level. A line also depends on its structure: bonds 0.02 Å shorter moved one molecule's Hf 4f by 0.22 eV.", "substrate": {"about": "Its own lines are of a hole on one atom near the clean slab's middle, which is only 4 Å under its outermost atoms, moved by their initial-state shifts to the mean of that element's atoms there.", "binding_energy_eV": {"In 3d5/2": {"r²SCAN": 449.01, "HSE06": 448.97, "PBEsol": 448.91}, "Ga 2p3/2": {"r²SCAN": 1121.79, "HSE06": 1121.81, "PBEsol": 1121.62}, "As 3d5/2": {"r²SCAN": 45.48, "HSE06": 45.52, "PBEsol": 45.56}}, "electronic_permittivity_in_the_slab's_middle_in_r²SCAN": 12.2, "change_of_the_vacuum_level_from_the_clean_face's_in_r²SCAN_eV": 0.02}, "lines": [{"line": "O 1s", "atom": "O1", "which_is": "O, bonded to As and Ga of the surface", "atoms_like_it_with_itself": 1, "bond_lengths_ang": {"surface As": [1.8], "surface Ga": [1.81]}, "height_over_the_clean_face's_outermost_heavy_atom_ang": 0.0, "binding_energy_eV": {"r²SCAN": 534.75, "HSE06": 534.63, "PBEsol": 534.87}, "shifts": [{"from": "free H2O's O bonded to 2 H", "eV": {"r²SCAN": -5.15, "HSE06": -5.27, "PBEsol": -5.03}, "initial-state_part_in_r²SCAN_eV": -0.08, "final-state_part_in_r²SCAN_eV": -5.07}], "in_r²SCAN": {"bader_charge_without_and_with_the_hole_e": [-1.18, -0.75], "species'_gain_of_bader_electrons_with_the_hole": 0.57, "correction_for_the_hole's_images_already_included_eV": 1.94}}, {"line": "Ga 2p3/2", "atom": "Ga2", "which_is": "surface Ga bonded to 2 As, and to O of the species", "atoms_like_it_with_itself": 1, "bond_lengths_ang": {"As": [2.38, 2.39], "species O": [1.81]}, "height_over_the_clean_face's_outermost_heavy_atom_ang": -0.8, "binding_energy_eV": {"r²SCAN": 1122.07, "HSE06": 1122.12, "PBEsol": 1121.88}, "shifts": [{"from": "the substrate's own line", "eV": {"r²SCAN": 0.28, "HSE06": 0.31, "PBEsol": 0.26}, "initial-state_part_in_r²SCAN_eV": -0.1, "final-state_part_in_r²SCAN_eV": 0.38}], "in_r²SCAN": {"bader_charge_without_and_with_the_hole_e": [0.99, 1.0], "correction_for_the_hole's_images_already_included_eV": 1.87}}, {"line": "As 3d5/2", "atom": "As3", "which_is": "surface As bonded to 2 In, and to O of the species", "atoms_like_it_with_itself": 1, "bond_lengths_ang": {"In": [2.6, 2.7], "species O": [1.8]}, "height_over_the_clean_face's_outermost_heavy_atom_ang": 0.2, "binding_energy_eV": {"r²SCAN": 46.11, "HSE06": 46.15, "PBEsol": 46.16}, "shifts": [{"from": "the substrate's own line", "eV": {"r²SCAN": 0.64, "HSE06": 0.63, "PBEsol": 0.59}, "initial-state_part_in_r²SCAN_eV": 0.43, "final-state_part_in_r²SCAN_eV": 0.21}], "in_r²SCAN": {"bader_charge_without_and_with_the_hole_e": [0.24, 0.16], "correction_for_the_hole's_images_already_included_eV": 1.9}}], "agreement_of_the_functionals": {"shifts_whose_sign_they_agree_on": 3, "shifts_whose_sign_they_disagree_on": 0, "their_mean_span": "0.11 eV, or 6% of the shifts' mean size"}, "clean_face's_top_atoms'_binding_energies_in_r²SCAN_eV": ["As bonded to Ga and 2 In, 0.0 Å deep: 45.30", "Ga bonded to 3 As, 0.8 Å deep: 1121.99", "As bonded to 2 Ga and In, 0.2 Å deep: 45.30"], "structure": {"about": "In Å, with z along the outward normal. The atoms with lines are numbered, and the rest of the species and the slab's nearest atoms follow.", "cell_ang": [[10.16, 0.0, 0.0], [-0.061, 14.347, 0.0], [0.0, 0.0, 20.0]], "atoms": ["O1 0.00 0.00 0.00", "Ga2 1.33 -0.94 -0.77", "As3 0.02 1.78 0.25", "As 3.59 -0.49 -0.14", "As 0.14 -2.15 -2.46", "In -2.39 2.21 -0.64", "In 0.75 2.77 -2.16"]}, "run_times": ["the ground state of a slab in VASP, in PBEsol and then r²SCAN, with its answer to a field (61 atoms): 738 s on 16 vCPUs (Intel Xeon).", "the ground state of a slab in VASP, in PBEsol and then r²SCAN and then HSE06 (61 atoms): 1,208 s on 16 vCPUs (Intel Xeon).", "a core hole of a slab in VASP, in PBEsol and then r²SCAN, 3 runs (61 atoms): 408 to 617 s each on 16 vCPUs (AMD EPYC, Intel Xeon).", "a core hole of a slab in VASP, in PBEsol and then r²SCAN and then HSE06, 3 runs (61 atoms): 1,042 to 1,225 s each on 16 vCPUs (AMD EPYC, Intel Xeon)."]}